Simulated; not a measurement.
{"formula": "NaIn(PO4)F", "space_group": "C2/c", "property": "band gap", "method": {"name": "HSE06, without phonons or spin–orbit coupling, but for the values that name the coupling", "program": "dft", "known_error": "In our tests on crystals other than halides to which it gave 4 to 6 eV, HSE06 missed 14 measured band gaps by 0.4 eV on average, nearly always too narrow, and 28 edges of absorption by as much, either way."}, "notes": ["HSE06's band edges were sought on its k-mesh, at points where the ground state's bands lie at or near their edges, and where its own levels pointed to a narrower gap. So a place that symmetry doesn't fix is usually taken from those bands, and is only rough.", "Coordinates of k are in the reciprocal axes of the conventional cell."], "structure": {"cell": {"a": 6.716, "b": 8.675, "c": 7.629, "beta": 115.12}, "sites": [["Na", "4e", 0, 0.3464, 0.25], ["In", "4a", 0, 0, 0], ["P", "4e", 0, 0.6857, 0.25], ["O", "8f", 0.1127, 0.2124, 0.6515], ["O", "8f", 0.1699, 0.4213, 0.9015], ["F", "4e", 0, 0.098, 0.25]], "relaxed_in": "r²SCAN", "starting_structure": "a calculated one from the Open Quantum Materials Database"}, "values": {"band_gap_eV": 5.38, "gap_type": "indirect", "valence_top_at": "near k = (0.4, 0, −0.44)", "conduction_bottom_at": "Γ", "least_direct_gap_eV": 5.42, "least_direct_gap_at": "Γ", "band_gap_with_spin_orbit_eV": 5.38}, "ground_state": {"method": "r²SCAN", "program": "dft", "energy_above_hull_meV_per_atom": 0, "band_gap_eV": 4.24, "magnetic_order": "none"}, "notes_on_the_results": {"notes": ["Spin–orbit coupling doesn't change the gap in r²SCAN on this structure, and so is taken not to change HSE06's."]}, "run_times": {"this_property": ["HSE06 single point with band energies (16 atoms, 30 k-points, bands at 5 k-points): 18 s on 16 vCPUs (Intel Xeon).", "r²SCAN+SOC single point with band energies (16 atoms, 48 k-points, with a search for the band edges over many further k-points): 11 s on 16 vCPUs (Intel Xeon).", "Together these used 7.7 vCPU-minutes.", "Of these, the runs added for a study of the band edges with spin–orbit coupling (methods run: r²SCAN+SOC) used 2.9 vCPU-minutes.", "A calculation may also rest on runs that weren't added for it."]}}